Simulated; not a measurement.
{"pair": "V–Os", "atomic_numbers": [23, 76], "series": ["Short-range repulsion between V and another atom", "Short-range repulsion between Os and another atom"], "about": "The energy of two neutral atoms as they're pushed together, over that of the separate atoms in the same method. It sets how an ion scatters and slows in plasma etching, sputtering and implantation. Each value is that of the lowest electronic state found with the nuclei at rest. A real collision can be too fast to stay in that state, and can eject electrons, and in a solid the neighbours change the last few eV.", "method": "All-electron calculations in PySCF, spin-unrestricted, with scalar relativity (spin-free X2C), Gaussian nuclei, density fitting and no spin–orbit coupling. The basis is Dyall's uncontracted all-electron triple-zeta one, to which we added even-tempered diffuse functions, and d and f functions in its gaps. It has no counterpoise correction. Of the functionals, r²SCAN is the main one, and only ωB97M-V has a term for dispersion.", "search": "At each distance r²SCAN searched the spins and the numbers of filled σ, π, δ and φ orbitals, in the like double-zeta basis, with real orbitals and the symmetry C2v. It moved one electron at a time, tried the neighbouring distances' configurations and orbitals, and tried opposite spins on the two atoms. The other methods ranked up to twelve of its configurations within 2 eV of its lowest, in that basis. Its own lowest few and each of theirs were then run in the triple-zeta basis, where each method gives its lowest. They all start from r²SCAN's orbitals, so they can miss a state that it puts higher or lacks, as where Hartree–Fock would part the two spins further, or slide into another of the same symmetry. No solution's stability was tested, so one may be a saddle point, and too high. For each free atom, up to eight within 2 eV were run in every method. A d-block atom was also run from every high-spin filling of its s and d orbitals, and of their hybrids. Under about 100 eV, Hartree–Fock then made a like search of its own for the pair, and gives the lower of its two results. MP2 and CCSD(T) weren't run on that search's states.", "correlated_methods": "CCSD(T) is unrestricted MP2 in the triple-zeta basis, plus the difference between CCSD(T) and MP2 in the double-zeta one, without its highest empty orbitals. For the pair it's the lowest over the configurations that are lowest in r²SCAN, ωB97M-V or MP2. A run with an amplitude over 0.6 has broken down, and isn't counted, for the pair or for an atom. CCSD(T) also needs the same Hartree–Fock determinant in both bases. So under 100 eV it isn't given where a jump in the difference between their MP2 correlation energies suggests otherwise, as at about 0.2% of points. MP2 and CCSD(T) correlate the outer 43 of the 99 electrons, and are given only at distances where a gap still lies between those and the rest. In MP2 tests of four heavy pairs that freeze shallow shells, that raised the repulsion by up to 4% at 20 to 110 eV, and by up to 16% at a few eV.", "formulas": "ZBL, Kr–C and Molière aren't calculations of this pair. They're the general screened Coulomb formulas that simulators of sputtering and implantation use, with the last two on Firsov's screening length, as in SDTrimSP's manual (Mutzke et al., report IPP 2019-02).", "numerical_checks": "A sample of 89 pairs was searched again, about twice as widely. Atoms with open d shells are the hardest to search, and there is one such atom in 39 of those pairs, and two in 14. Of the sample's 1845 distances, the second search was over 0.05 eV lower at 5 (at worst by 0.08 eV, for Mg–La at 2.2 Å, or 4% of its energy of 2.11 eV), and the first at 4 (at worst by 0.12 eV, for Br–Zr at 2 Å, or 7.1% of its energy of -1.67 eV). At 24 test geometries of 12 pairs, a much finer grid, exact integrals on the same density, and dropping fewer nearly dependent functions each moved r²SCAN's repulsion by at most 0.004 eV, and at most 0.7%.", "lab_check": "This sort of pair hasn't been checked against measurements, which we have only for pairs of noble gases. Pairs of noble gases missed our check against 26 curves of 14 pairs, which were fitted to the scattering of fast beams between 1954 and 1974, and mostly come from one review (Leonas, Sov. Phys. Usp. 15, 266 (1973)). At the middles of those curves, from 0.4 to 78 eV, r²SCAN's closest approach is off by a mean 5.4% (the mark was 5%, the signed mean is +3.7% and the worst 13%), CCSD(T)'s by 5.4% and the ZBL formula's by 9.7%. In its changes between pairs, of a mean 0.61 Å, r²SCAN is off by 21% (the mark was a third), with the right sign in 219 of the 222 over 0.1 Å.", "doubts": ["CCSD(T) puts the free V atom's configuration that is lowest in r²SCAN 0.3 eV over another. So the two methods' curves end in unlike atoms, and r²SCAN's last few eV are less sure, as are the formulas' errors against them.", "All the methods lack spin–orbit coupling, which is strong in Os. In rough tests of six pairs with W, Pt, Pb or Bi (smeared r²SCAN without spin, in the double-zeta basis), it raised the repulsion by 8 to 48% at 2 to 5 eV, and moved it by up to 5% near 35 eV, and by at most 0.6% over 200 eV. So the last few eV are probably too low, and the free atom's spin needn't be the real one's.", "Some of these results are doubtful; see the notes after them."], "free_atoms_in_r²SCAN": {"V": {"spin": 5, "highest_filled_level_eV": -2.8, "spin_in_other_methods": {"ωB97M-V": 3, "Hartree–Fock": 3, "CCSD(T)": 3}}, "Os": {"spin": 4, "highest_filled_level_eV": -5.02}}, "energies_eV": [{"distance_Å": 0.3, "r²SCAN": 9726.2, "LDA": 9706.3, "PBE0": 9721.4, "ωB97M-V": 9725.9, "Hartree–Fock": 9731.5, "ZBL": 10570.1, "Kr–C": 9794.4, "Molière": 10464.4}, {"distance_Å": 0.35, "r²SCAN": 6488.6, "LDA": 6471.2, "PBE0": 6484.8, "ωB97M-V": 6488.6, "Hartree–Fock": 6495.3, "MP2": 6489.2, "ZBL": 7073.1, "Kr–C": 6526.3, "Molière": 7302.4}, {"distance_Å": 0.4, "r²SCAN": 4422.4, "LDA": 4407.9, "PBE0": 4419.8, "ωB97M-V": 4422.3, "Hartree–Fock": 4429.5, "MP2": 4418.8, "CCSD(T)": 4421.7, "ZBL": 4899.2, "Kr–C": 4491.5, "Molière": 5253.3}, {"distance_Å": 0.45, "r²SCAN": 3089.3, "LDA": 3077.5, "PBE0": 3087.5, "ωB97M-V": 3089.6, "Hartree–Fock": 3095.2, "MP2": 3084.7, "CCSD(T)": 3088.0, "ZBL": 3488.4, "Kr–C": 3173.0, "Molière": 3861.8}, {"distance_Å": 0.5, "r²SCAN": 2217.5, "LDA": 2207.2, "PBE0": 2216.2, "ωB97M-V": 2218.0, "Hartree–Fock": 2223.2, "MP2": 2213.0, "CCSD(T)": 2216.4, "ZBL": 2540.3, "Kr–C": 2290.6, "Molière": 2884.3}, {"distance_Å": 0.6, "r²SCAN": 1210.5, "LDA": 1202.7, "PBE0": 1209.9, "ωB97M-V": 1211.7, "Hartree–Fock": 1217.5, "MP2": 1206.6, "CCSD(T)": 1210.2, "ZBL": 1419.4, "Kr–C": 1257.3, "Molière": 1663.9}, {"distance_Å": 0.7, "r²SCAN": 674.9, "LDA": 668.1, "PBE0": 674.3, "ωB97M-V": 675.4, "Hartree–Fock": 681.7, "MP2": 670.2, "CCSD(T)": 673.9, "ZBL": 835.9, "Kr–C": 727.7, "Molière": 990.3}, {"distance_Å": 0.8, "r²SCAN": 378.8, "LDA": 373.6, "PBE0": 378.6, "ωB97M-V": 379.4, "Hartree–Fock": 385.2, "MP2": 374.6, "CCSD(T)": 378.1, "ZBL": 511.9, "Kr–C": 437.8, "Molière": 602.2}, {"distance_Å": 0.9, "r²SCAN": 217.0, "LDA": 212.7, "PBE0": 217.0, "ωB97M-V": 217.7, "Hartree–Fock": 223.5, "MP2": 213.1, "CCSD(T)": 216.6, "ZBL": 323.2, "Kr–C": 270.9, "Molière": 372.2}, {"distance_Å": 1.0, "r²SCAN": 125.8, "LDA": 121.9, "PBE0": 125.9, "ωB97M-V": 126.5, "Hartree–Fock": 132.8, "MP2": 121.9, "CCSD(T)": 125.7, "ZBL": 209.3, "Kr–C": 171.2, "Molière": 232.9}, {"distance_Å": 1.1, "r²SCAN": 72.35, "LDA": 68.65, "PBE0": 72.58, "ωB97M-V": 73.14, "Hartree–Fock": 79.99, "MP2": 68.21, "CCSD(T)": 72.34, "ZBL": 138.6, "Kr–C": 110.0, "Molière": 147.2}, {"distance_Å": 1.2, "r²SCAN": 40.23, "LDA": 36.66, "PBE0": 40.62, "ωB97M-V": 41.17, "Hartree–Fock": 48.54, "MP2": 35.57, "CCSD(T)": 40.22, "ZBL": 93.61, "Kr–C": 71.46, "Molière": 93.86}, {"distance_Å": 1.3, "r²SCAN": 20.79, "LDA": 17.25, "PBE0": 21.31, "ωB97M-V": 21.87, "Hartree–Fock": 29.76, "MP2": 15.43, "CCSD(T)": 20.7, "ZBL": 64.36, "Kr–C": 46.89, "Molière": 60.25}, {"distance_Å": 1.4, "r²SCAN": 9.233, "LDA": 5.771, "PBE0": 9.952, "ωB97M-V": 10.56, "Hartree–Fock": 18.36, "MP2": 3.241, "CCSD(T)": 9.153, "ZBL": 44.97, "Kr–C": 31.0, "Molière": 38.9}, {"distance_Å": 1.5, "r²SCAN": 2.57, "LDA": -0.81, "PBE0": 3.461, "ωB97M-V": 4.164, "Hartree–Fock": 11.82, "MP2": -3.868, "CCSD(T)": 2.597, "ZBL": 31.9, "Kr–C": 20.62, "Molière": 25.25}, {"distance_Å": 1.6, "r²SCAN": -1.1, "LDA": -4.401, "PBE0": -0.186, "ωB97M-V": 0.572, "Hartree–Fock": 8.065, "MP2": -5.3, "CCSD(T)": -0.834, "ZBL": 22.94, "Kr–C": 13.79, "Molière": 16.46}, {"distance_Å": 1.8, "r²SCAN": -3.742, "LDA": -6.876, "PBE0": -2.799, "ωB97M-V": -1.929, "Hartree–Fock": 3.831, "MP2": -5.562, "CCSD(T)": -3.46, "ZBL": 12.29, "Kr–C": 6.243, "Molière": 7.075}], "closest_approach": {"about": "The turning point of a head-on collision with that energy in the centre-of-mass frame, by interpolating each method's energies.", "values": [{"energy_eV": 1, "distance_Å": {"r²SCAN": 1.535, "LDA": 1.466, "PBE0": 1.559, "ωB97M-V": 1.583, "MP2": 1.423, "CCSD(T)": 1.538, "ZBL": 2.729, "Kr–C": 2.274, "Molière": 2.274}, "formulas'_errors_in_%_of_r²SCAN's_distance": {"ZBL": 77.9, "Kr–C": 48.2, "Molière": 48.2}, "of_the_methods_but_Hartree–Fock": {"spread_in_%_of_r²SCAN's_distance": 10.4, "against_ZBL": "all stop the atoms closer together"}}, {"energy_eV": 3, "distance_Å": {"r²SCAN": 1.491, "LDA": 1.435, "PBE0": 1.51, "ωB97M-V": 1.526, "MP2": 1.403, "CCSD(T)": 1.492, "ZBL": 2.301, "Kr–C": 1.988, "Molière": 2.006}, "formulas'_errors_in_%_of_r²SCAN's_distance": {"ZBL": 54.3, "Kr–C": 33.3, "Molière": 34.5}, "of_the_methods_but_Hartree–Fock": {"spread_in_%_of_r²SCAN's_distance": 8.3, "against_ZBL": "all stop the atoms closer together"}}, {"energy_eV": 10, "distance_Å": {"r²SCAN": 1.391, "LDA": 1.357, "PBE0": 1.399, "ωB97M-V": 1.407, "Hartree–Fock": 1.543, "MP2": 1.338, "CCSD(T)": 1.39, "ZBL": 1.869, "Kr–C": 1.681, "Molière": 1.718}, "formulas'_errors_in_%_of_r²SCAN's_distance": {"ZBL": 34.3, "Kr–C": 20.8, "Molière": 23.5}, "of_the_methods_but_Hartree–Fock": {"spread_in_%_of_r²SCAN's_distance": 4.9, "against_ZBL": "all stop the atoms closer together"}}, {"energy_eV": 30, "distance_Å": {"r²SCAN": 1.246, "LDA": 1.229, "PBE0": 1.249, "ωB97M-V": 1.251, "Hartree–Fock": 1.298, "MP2": 1.223, "CCSD(T)": 1.246, "ZBL": 1.518, "Kr–C": 1.408, "Molière": 1.46}, "formulas'_errors_in_%_of_r²SCAN's_distance": {"ZBL": 21.8, "Kr–C": 13.0, "Molière": 17.1}, "of_the_methods_but_Hartree–Fock": {"spread_in_%_of_r²SCAN's_distance": 2.3, "against_ZBL": "all stop the atoms closer together"}}, {"energy_eV": 100, "distance_Å": {"r²SCAN": 1.042, "LDA": 1.035, "PBE0": 1.042, "ωB97M-V": 1.043, "Hartree–Fock": 1.056, "MP2": 1.035, "CCSD(T)": 1.042, "ZBL": 1.183, "Kr–C": 1.122, "Molière": 1.186}, "formulas'_errors_in_%_of_r²SCAN's_distance": {"ZBL": 13.5, "Kr–C": 7.7, "Molière": 13.8}, "of_the_methods_but_Hartree–Fock": {"spread_in_%_of_r²SCAN's_distance": 0.8, "against_ZBL": "all stop the atoms closer together"}}, {"energy_eV": 300, "distance_Å": {"r²SCAN": 0.842, "LDA": 0.839, "PBE0": 0.841, "ωB97M-V": 0.842, "Hartree–Fock": 0.845, "MP2": 0.839, "CCSD(T)": 0.841, "ZBL": 0.917, "Kr–C": 0.878, "Molière": 0.946}, "formulas'_errors_in_%_of_r²SCAN's_distance": {"ZBL": 8.9, "Kr–C": 4.4, "Molière": 12.4}, "of_the_methods_but_Hartree–Fock": {"spread_in_%_of_r²SCAN's_distance": 0.4, "against_ZBL": "all stop the atoms closer together"}}, {"energy_eV": 1000, "distance_Å": {"r²SCAN": 0.632, "LDA": 0.631, "PBE0": 0.632, "ωB97M-V": 0.633, "Hartree–Fock": 0.634, "MP2": 0.632, "CCSD(T)": 0.632, "ZBL": 0.665, "Kr–C": 0.641, "Molière": 0.698}, "formulas'_errors_in_%_of_r²SCAN's_distance": {"ZBL": 5.2, "Kr–C": 1.3, "Molière": 10.4}, "of_the_methods_but_Hartree–Fock": {"spread_in_%_of_r²SCAN's_distance": 0.2, "against_ZBL": "all stop the atoms closer together"}}, {"energy_eV": 3000, "distance_Å": {"r²SCAN": 0.4543, "LDA": 0.4537, "PBE0": 0.4542, "ωB97M-V": 0.4543, "Hartree–Fock": 0.4546, "MP2": 0.4541, "CCSD(T)": 0.4542, "ZBL": 0.4734, "Kr–C": 0.4584, "Molière": 0.4931}, "formulas'_errors_in_%_of_r²SCAN's_distance": {"ZBL": 4.2, "Kr–C": 0.9, "Molière": 8.6}, "of_the_methods_but_Hartree–Fock": {"spread_in_%_of_r²SCAN's_distance": 0.1, "against_ZBL": "all stop the atoms closer together"}}]}, "momentum_transfer_cross_section": {"about": "The classical scattering integral of 1 − cos θ over the impact area, at that energy in the centre-of-mass frame, by our own quadrature. A calculated curve counts only where it's positive, so the pair's attraction is left out. The nuclear stopping is the energy that the moving atom loses to one at rest, integrated over the impact area, and so is that area times half its loss in a head-on collision. It's for the elements' mean masses, and leaves out electronic stopping.", "values": [{"energy_eV": 100, "area_Å²": {"r²SCAN": 3.86, "LDA": 3.81, "PBE0": 3.86, "ωB97M-V": 3.87, "MP2": 3.81, "CCSD(T)": 3.86, "ZBL": 5.1, "Kr–C": 4.54, "Molière": 5.01}, "formulas'_errors_in_%_of_r²SCAN's_area": {"ZBL": 32.0, "Kr–C": 17.5, "Molière": 29.5}, "nuclear_stopping": {"V on Os": {"energy_in_the_laboratory_eV": 127, "eV_Å²": {"r²SCAN": 163.0, "ZBL": 216.0}}, "Os on V": {"energy_in_the_laboratory_eV": 473, "eV_Å²": {"r²SCAN": 610.0, "ZBL": 805.0}}}}, {"energy_eV": 300, "area_Å²": {"r²SCAN": 2.59, "LDA": 2.58, "PBE0": 2.59, "ωB97M-V": 2.59, "MP2": 2.58, "CCSD(T)": 2.59, "ZBL": 3.13, "Kr–C": 2.87, "Molière": 3.28}, "formulas'_errors_in_%_of_r²SCAN's_area": {"ZBL": 20.8, "Kr–C": 10.5, "Molière": 26.4}, "nuclear_stopping": {"V on Os": {"energy_in_the_laboratory_eV": 380, "eV_Å²": {"r²SCAN": 329.0, "ZBL": 397.0}}, "Os on V": {"energy_in_the_laboratory_eV": 1420, "eV_Å²": {"r²SCAN": 1230.0, "ZBL": 1480.0}}}}, {"energy_eV": 1000, "area_Å²": {"r²SCAN": 1.52, "LDA": 1.52, "PBE0": 1.52, "ωB97M-V": 1.52, "MP2": 1.52, "CCSD(T)": 1.52, "ZBL": 1.71, "Kr–C": 1.58, "Molière": 1.87}, "formulas'_errors_in_%_of_r²SCAN's_area": {"ZBL": 12.4, "Kr–C": 4.2, "Molière": 23.1}, "nuclear_stopping": {"V on Os": {"energy_in_the_laboratory_eV": 1268, "eV_Å²": {"r²SCAN": 643.0, "ZBL": 723.0}}, "Os on V": {"energy_in_the_laboratory_eV": 4734, "eV_Å²": {"r²SCAN": 2400.0, "ZBL": 2700.0}}}}, {"energy_eV": 3000, "area_Å²": {"r²SCAN": 0.83, "LDA": 0.828, "PBE0": 0.829, "ωB97M-V": 0.83, "MP2": 0.829, "CCSD(T)": 0.829, "ZBL": 0.903, "Kr–C": 0.844, "Molière": 0.995}, "formulas'_errors_in_%_of_r²SCAN's_area": {"ZBL": 8.8, "Kr–C": 1.7, "Molière": 19.9}, "nuclear_stopping": {"V on Os": {"energy_in_the_laboratory_eV": 3803, "eV_Å²": {"r²SCAN": 1050.0, "ZBL": 1140.0}}, "Os on V": {"energy_in_the_laboratory_eV": 14203, "eV_Å²": {"r²SCAN": 3930.0, "ZBL": 4270.0}}}}]}, "electronic_states": {"about": "In r²SCAN. The screening is the energy as a share of the bare nuclei's repulsion. The spin is the excess of electrons with one spin over those with the other, or 2S. Where S² is well over S(S + 1), the determinant mixes several spin states, and its spin needn't be the true ground state's. Other methods' spins are given where their lowest configuration's differs. A dipole is positive if the second atom's end is. The next configuration's energy is over the lowest's, and is given only where one that was run lies within 1 eV. It has to differ in its numbers of σ, π, δ or φ electrons, or of doubly filled orbitals.", "values": [{"distance_Å": 0.3, "screening": 0.116, "electrons": "35 σ, 42 π, 18 δ, 4 φ", "spin": 5, "S²": 8.77, "highest_filled_level_eV": -5.12, "dipole_D": 0.0, "next_configuration_eV": 0.92, "starts_tried": 18}, {"distance_Å": 0.35, "screening": 0.0902, "electrons": "35 σ, 42 π, 18 δ, 4 φ", "spin": 5, "S²": 8.76, "highest_filled_level_eV": -5.44, "dipole_D": 0.82, "next_configuration_eV": 0.84, "starts_tried": 20}, {"distance_Å": 0.4, "screening": 0.0703, "electrons": "36 σ, 40 π, 19 δ, 4 φ", "spin": 1, "S²": 0.76, "highest_filled_level_eV": -4.77, "dipole_D": -0.8, "next_configuration_eV": 0.61, "starts_tried": 19}, {"distance_Å": 0.45, "screening": 0.0552, "electrons": "36 σ, 41 π, 18 δ, 4 φ", "spin": 3, "S²": 3.76, "highest_filled_level_eV": -2.76, "dipole_D": -2.31, "next_configuration_eV": 0.08, "starts_tried": 21}, {"distance_Å": 0.5, "screening": 0.044, "electrons": "37 σ, 40 π, 18 δ, 4 φ", "spin": 3, "S²": 3.76, "highest_filled_level_eV": -3.07, "dipole_D": 1.9, "next_configuration_eV": 0.02, "starts_tried": 22}, {"distance_Å": 0.6, "screening": 0.0289, "electrons": "36 σ, 42 π, 17 δ, 4 φ", "spin": 3, "S²": 3.76, "highest_filled_level_eV": -2.45, "dipole_D": -0.44, "next_configuration_eV": 0.74, "starts_tried": 23}, {"distance_Å": 0.7, "screening": 0.0188, "electrons": "38 σ, 41 π, 16 δ, 4 φ", "spin": 1, "S²": 0.79, "highest_filled_level_eV": -3.42, "dipole_D": -2.69, "next_configuration_eV": 0.56, "starts_tried": 17}, {"distance_Å": 0.8, "screening": 0.012, "electrons": "38 σ, 41 π, 16 δ, 4 φ", "spin": 1, "S²": 0.77, "highest_filled_level_eV": -3.09, "dipole_D": -2.4, "next_configuration_eV": 0.73, "starts_tried": 15}, {"distance_Å": 0.9, "screening": 0.00776, "electrons": "38 σ, 41 π, 16 δ, 4 φ", "spin": 1, "S²": 0.77, "highest_filled_level_eV": -3.12, "dipole_D": -2.5, "next_configuration_eV": 0.68, "starts_tried": 14}, {"distance_Å": 1.0, "screening": 0.005, "electrons": "38 σ, 41 π, 16 δ, 4 φ", "spin": 1, "S²": 0.77, "highest_filled_level_eV": -3.2, "dipole_D": -2.74, "next_configuration_eV": 0.57, "starts_tried": 14}, {"distance_Å": 1.1, "screening": 0.00316, "electrons": "38 σ, 41 π, 16 δ, 4 φ", "spin": 1, "S²": 0.77, "highest_filled_level_eV": -3.22, "dipole_D": -2.87, "next_configuration_eV": 0.37, "starts_tried": 18}, {"distance_Å": 1.2, "screening": 0.00192, "electrons": "38 σ, 41 π, 16 δ, 4 φ", "spin": 1, "S²": 0.78, "highest_filled_level_eV": -3.17, "dipole_D": -2.79, "next_configuration_eV": 0.09, "starts_tried": 32}, {"distance_Å": 1.3, "screening": 0.00107, "electrons": "39 σ, 40 π, 16 δ, 4 φ", "spin": 1, "S²": 0.75, "highest_filled_level_eV": -3.36, "dipole_D": -0.19, "next_configuration_eV": 0.21, "starts_tried": 34}, {"distance_Å": 1.4, "screening": 0.000514, "electrons": "39 σ, 40 π, 16 δ, 4 φ", "spin": 1, "S²": 0.76, "highest_filled_level_eV": -3.38, "dipole_D": -0.69, "next_configuration_eV": 0.5, "starts_tried": 24}, {"distance_Å": 1.5, "screening": 0.000153, "electrons": "39 σ, 40 π, 16 δ, 4 φ", "spin": 1, "S²": 0.77, "highest_filled_level_eV": -3.37, "dipole_D": -1.21, "next_configuration_eV": 0.3, "starts_tried": 32}, {"distance_Å": 1.6, "screening": -6.99e-05, "electrons": "39 σ, 40 π, 16 δ, 4 φ", "spin": 1, "S²": 0.78, "highest_filled_level_eV": -3.38, "dipole_D": -1.64, "next_configuration_eV": 0.17, "starts_tried": 34}, {"distance_Å": 1.8, "screening": -0.000268, "electrons": "38 σ, 40 π, 17 δ, 4 φ", "spin": 1, "S²": 1.06, "highest_filled_level_eV": -3.44, "dipole_D": -2.22, "spin_in_other_methods": {"MP2": 3}, "next_configuration_eV": 0.21, "starts_tried": 37}]}, "convergence_with_the_basis": [{"distance_Å": 0.45, "r²SCAN_eV": {"double_zeta": 3124.6, "triple_zeta": 3089.3, "quadruple_zeta": 3086.1}, "triple_over_quadruple_in_%": 0.1}, {"distance_Å": 0.8, "r²SCAN_eV": {"double_zeta": 388.5, "triple_zeta": 378.8, "quadruple_zeta": 377.4}, "triple_over_quadruple_in_%": 0.4}, {"distance_Å": 1.2, "r²SCAN_eV": {"double_zeta": 41.15, "triple_zeta": 40.23, "quadruple_zeta": 39.94}, "triple_over_quadruple_in_%": 0.7}, {"distance_Å": 1.5, "r²SCAN_eV": {"double_zeta": 2.728, "triple_zeta": 2.57, "quadruple_zeta": 2.526}, "triple_over_quadruple_in_%": 1.7}], "against_VASP": {"about": "How close VASP's PAW files can come. These are other runs than those above: r²SCAN without spin and with Fermi smearing of 0.3 eV, for the pair and its atoms, so that both codes treat spin and occupations alike. The values are free energies. VASP had its PBE-made files, a cubic box of 11 Å and the stated cutoff. Its error is against PySCF with all electrons, and includes those of its frozen cores, its overlapping spheres, its cutoff and its box, and that of PySCF's basis. The box's reached 3.5% in tests with Cs, at 3 eV. VASP's error is given as a percentage only where the all-electron repulsion is over 3 eV. A null is a run that didn't converge or finish, as VASP's may not where its spheres overlap far.", "values": [{"distance_Å": 1.0, "all_electrons_eV": 121.5, "VASP_eV": {"V and Os at 400 eV": 42.59, "V_pv and Os_pv at 400 eV": 172.4, "V_sv_GW and Os_sv_GW at 900 eV": 151.1}, "error_in_%": {"V and Os at 400 eV": -64.9, "V_pv and Os_pv at 400 eV": 41.9, "V_sv_GW and Os_sv_GW at 900 eV": 24.4}}, {"distance_Å": 1.1, "all_electrons_eV": 67.96, "VASP_eV": {"V and Os at 400 eV": 22.91, "V_pv and Os_pv at 400 eV": 103.2, "V_sv_GW and Os_sv_GW at 900 eV": 84.9}, "error_in_%": {"V and Os at 400 eV": -66.3, "V_pv and Os_pv at 400 eV": 51.8, "V_sv_GW and Os_sv_GW at 900 eV": 24.9}}, {"distance_Å": 1.2, "all_electrons_eV": 35.76, "VASP_eV": {"V and Os at 400 eV": 10.42, "V_pv and Os_pv at 400 eV": 58.13, "V_sv_GW and Os_sv_GW at 900 eV": 43.91}, "error_in_%": {"V and Os at 400 eV": -70.9, "V_pv and Os_pv at 400 eV": 62.6, "V_sv_GW and Os_sv_GW at 900 eV": 22.8}}, {"distance_Å": 1.3, "all_electrons_eV": 16.32, "VASP_eV": {"V and Os at 400 eV": 2.578, "V_pv and Os_pv at 400 eV": 29.71, "V_sv_GW and Os_sv_GW at 900 eV": 19.63}, "error_in_%": {"V and Os at 400 eV": -84.2, "V_pv and Os_pv at 400 eV": 82.0, "V_sv_GW and Os_sv_GW at 900 eV": 20.2}}, {"distance_Å": 1.4, "all_electrons_eV": 4.78, "VASP_eV": {"V and Os at 400 eV": -2.4, "V_pv and Os_pv at 400 eV": 12.36, "V_sv_GW and Os_sv_GW at 900 eV": 5.988}, "error_in_%": {"V and Os at 400 eV": -150.2, "V_pv and Os_pv at 400 eV": 158.7, "V_sv_GW and Os_sv_GW at 900 eV": 25.3}}, {"distance_Å": 1.5, "all_electrons_eV": -1.877, "VASP_eV": {"V and Os at 400 eV": -5.562, "V_pv and Os_pv at 400 eV": 2.273, "V_sv_GW and Os_sv_GW at 900 eV": -1.379}}, {"distance_Å": 1.6, "all_electrons_eV": -5.531, "VASP_eV": {"V and Os at 400 eV": -7.396, "V_pv and Os_pv at 400 eV": -3.285, "V_sv_GW and Os_sv_GW at 900 eV": -5.267}}, {"distance_Å": 1.8, "all_electrons_eV": -8.073, "VASP_eV": {"V and Os at 400 eV": -8.597, "V_pv and Os_pv at 400 eV": -7.403, "V_sv_GW and Os_sv_GW at 900 eV": -7.993}}, {"distance_Å": 2.0, "all_electrons_eV": -7.799, "VASP_eV": {"V and Os at 400 eV": -8.014, "V_pv and Os_pv at 400 eV": -7.596, "V_sv_GW and Os_sv_GW at 900 eV": -7.781}}, {"distance_Å": 2.2, "all_electrons_eV": -6.646, "VASP_eV": {"V and Os at 400 eV": -6.738, "V_pv and Os_pv at 400 eV": -6.578, "V_sv_GW and Os_sv_GW at 900 eV": -6.64}}]}, "notes_on_the_results": {"doubts": ["CCSD(T) gave no result at 0.35 Å, as it or its Hartree–Fock run didn't converge, or its frozen orbitals had no gap above them in the smaller basis.", "At 1.8 Å a coupled-cluster amplitude is over 0.25, so one determinant describes the pair poorly, and MP2 and CCSD(T) are less sure there.", "At 1.2, 1.3, 1.4, 1.5, 1.6, 1.8 Å MP2 is over 1.5 eV and over 10% from CCSD(T), so its second order isn't enough there."]}, "run_times": ["a free atom's levels in PySCF, in r²SCAN and then Hartree–Fock, to choose its frozen core, 2 runs (1 atoms): 5 to 20 s each on 16 vCPUs (AMD EPYC).", "all-electron runs of a free atom in PySCF: a search of its configurations in r²SCAN, and then LDA, PBE0, ωB97M-V, Hartree–Fock, MP2 and CCSD(T), 2 runs (1 atoms): 179 to 469 s each on 16 vCPUs (AMD EPYC, Intel Xeon).", "all-electron runs of the pair at each distance in PySCF: a search of its configurations in r²SCAN, and then LDA, PBE0, ωB97M-V, Hartree–Fock, MP2 and CCSD(T) (2 atoms): 14,478 s on 32 vCPUs (AMD EPYC).", "a search of the pair's configurations, in all-electron Hartree–Fock in PySCF (2 atoms): 5,947 s on 16 vCPUs (AMD EPYC).", "all-electron runs of a free atom in PySCF, from each high-spin filling of its s and d orbitals: r²SCAN, LDA, PBE0, ωB97M-V, Hartree–Fock, MP2 and CCSD(T), 2 runs (1 atoms): 87 to 828 s each on 16 vCPUs (AMD EPYC, Intel Xeon).", "all-electron r²SCAN single points without spin in PySCF, of the pair and its atoms (2 atoms): 327 s on 16 vCPUs (AMD EPYC)."]}